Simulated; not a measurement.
{"formula": "HfTi2Ir2In3", "space_group": "Amm2", "property": "plasma frequency and Fermi velocity", "method": {"name": "r²SCAN", "program": "The DFT code and BoltzTraP2 26.3.1", "known_error": "In our tests on 28 metals, its plasma frequencies missed the measured ones by 13% in the median and were mostly too high, most of all in the magnets Fe and FeSn, at 1.7 and 2.6 times the measured."}, "notes": ["BoltzTraP2 interpolated the bands from 604 irreducible k-points. The sums over the Fermi surface are at 300 K, without spin–orbit coupling. The plasma frequency is Drude's, unscreened. All electrons are taken to have one mean free path λ, which isn't calculated. Correlations that make electrons heavier are left out."], "structure": {"cell": {"a": 3.091, "b": 12.835, "c": 7.405}, "sites": [["Hf", "2a", 0, 0, 0], ["Ti", "4d", 0, 0.2091, 0.3697], ["Ir", "4e", 0.5, 0.1703, 0.0821], ["In", "2b", 0.5, 0, 0.3522], ["In", "4e", 0.5, 0.1191, 0.6956]], "relaxed_in": "r²SCAN", "starting_structure": "a calculated one from the Open Quantum Materials Database"}, "values": {"plasma_frequency_eV": 2.04, "rms_fermi_velocity_1e5_m_per_s": 3.54, "resistivity_times_mean_free_path_1e-16_ohm_m2": 44.2, "lowest_plasma_frequency_eV": 1.56, "highest_plasma_frequency_eV": 2.76, "resistivity_times_mean_free_path_along_best_axis_1e-16_ohm_m2": 27.1, "resistivity_times_mean_free_path_along_worst_axis_1e-16_ohm_m2": 66.6}, "ground_state": {"method": "r²SCAN", "program": "dft", "energy_above_hull_meV_per_atom": 15, "magnetic_order": "none"}, "notes_on_the_results": {"notes": ["The plasma frequency is 2.76 eV along a, 1.57 along c and 1.56 along b, with a root mean square of 2.04. On their own k-mesh, these sums have 0.23 states per eV and atom at the Fermi level.", "The resistivity times λ is 27.1 × 10⁻¹⁶ Ω m² along a, 62.2 along c and 66.6 along b, with a harmonic mean of 44.2."]}, "run_times": {"this_property": ["r²SCAN single point with band energies (8 atoms, 351 k-points, bands at 93 k-points): 38 s on 4 vCPUs (AMD EPYC).", "r²SCAN single point with band energies, 4 runs (8 atoms, 351 k-points): from 18 s (bands at 240 k-points) to 29 s (bands at 320 k-points) on 16 vCPUs (AMD EPYC), summing to 97 s.", "BoltzTraP2, band interpolation and Boltzmann transport, 3 runs (8 atoms, 5 bands): from 4 s (93 irreducible k-points) to 7 s (604 irreducible k-points) on 4 vCPUs (AMD EPYC), summing to 15 s.", "Together these used 29 vCPU-minutes."]}}